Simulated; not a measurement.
{"formula": "Ti5CoSb2", "space_group": "I4/mcm", "property": "orbital make-up of the electronic states", "method": {"name": "r²SCAN, with Löwdin's projections of the states", "program": "our DFT code", "known_error": "In our tests on 61 crystals, our DFT code and VASP agreed within 0.05 eV on a centre and 1 point on a share nine times in ten, but another choice of orbitals often changes a share by 10 to 60% of itself, and typically moves a centre by 0.1 eV, or by 0.3 for an early metal's d and 0.7 for a metal's p."}, "notes": ["Our DFT code projects the states on free atoms' orbitals, made orthogonal by Löwdin's method, and our own script averages over energy, so counts and shares are approximate.", "A shell's centre is the mean energy of the middle 80% of its filled states, over all its element's atoms, and its marks are the means around their 10% and 90% points. Its count includes its share of the bonds, so a formally empty shell has one too.", "Energies are from the Fermi level, and states are counted down to −12 eV, or −17 for Ti 3d, Sb 5s and Sb 5p. A shell may have gaps between its marks, so its centre is a mean and needn't be a level. Weight in a distant band can pull a mark far out, and the centre too.", "Densities of states are of both spins, and are converged to about 5%, except beside narrow peaks and in dips. Those at the Fermi level are averaged over about 0.1 eV, so beside a steep edge they take in its tail.", "The rest of the states lies in shells that aren't named, such as most elements' outer s, or in no orbital, as between the atoms. Most metals' empty p shells aren't projected on, so their neighbours' counts and shares take in part of that weight.", "These states are calculated without spin–orbit coupling, which would split Sb 5p.", "The remaining notes are on the crystal's structure and ground state.", "r²SCAN puts the magnetic metals Cr, Fe and Co too low in energy beside many of their compounds, so one that has been made can seem unstable, most of all where that element is among its competing phases.", "r²SCAN can give a metal moments that are too large, or that the real one lacks, and can choose the wrong order."], "structure": {"cell": {"a": 10.383, "c": 5.136}, "sites": [["Ti", "4b", 0, 0.5, 0.25], ["Ti", "16k", 0.0698, 0.2019, 0], ["Co", "4a", 0, 0, 0.25], ["Sb", "8h", 0.164, 0.664, 0]], "relaxed_in": "r²SCAN", "starting_structure": "a calculated one from the Materials Project"}, "values": {"filled_shells": {"Ti 3d": {"electrons_per_atom": 3.0, "centre_eV": -1.55, "lower_mark_eV": -4.1, "upper_mark_eV": -0.2}, "Co 3d": {"electrons_per_atom": 7.8, "centre_eV": -2.18, "lower_mark_eV": -3.2, "upper_mark_eV": -0.8}, "Sb 5s": {"electrons_per_atom": 1.5, "centre_eV": -10.46, "lower_mark_eV": -11.3, "upper_mark_eV": -7.7}, "Sb 5p": {"electrons_per_atom": 3.8, "centre_eV": -3.83, "lower_mark_eV": -5.5, "upper_mark_eV": -2.0}}, "states_at_the_fermi_level_per_eV_per_atom": 0.94, "mean_states_per_eV_per_atom_in_ranges_from_the_fermi_level": {"−1.5 to 0 eV": 0.98, "−0.3 to 0 eV": 1.18, "0 to 0.3 eV": 0.87, "0 to 1.5 eV": 0.96}, "shares_at_the_fermi_level_percent": {"Ti 3d": 79, "Co 3d": 9, "Sb 5p": 2, "the rest": 9}, "states_at_the_fermi_level_per_eV_per_atom_of_its_element": {"Ti 3d": 1.2, "Co 3d": 0.67, "Sb 5s": 0.01, "Sb 5p": 0.072}}, "ground_state": {"method": "r²SCAN", "program": "our DFT code", "energy_above_hull_meV_per_atom": 40, "magnetic_order": "ferromagnetic"}, "notes_on_the_results": {"notes": ["Within 1.5 eV of the Fermi level the density of states, per eV and atom and averaged over about 0.1 eV, is highest (1.40) at the upper end of that range. Within 1.5 eV of the Fermi level it is lowest (0.55) at −1.25 eV."]}, "run_times": {"this_property": ["Our DFT code, r²SCAN single point with density of states (16 atoms, 8×8×8 k-mesh, 14×14×14 k-mesh for the density of states, spin-polarised): 3.6 min on 16 vCPUs (Intel Xeon)."]}}